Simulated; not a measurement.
{"formula": "CaV2O6", "space_group": "C2/m", "property": "point defect", "of": {"defect": "Nd on Ca's site"}, "method": {"name": "r²SCAN supercell at one k-point, searched from several starting structures in PBEsol, corrected for its size, and set against HSE06's band edges, with the 4f electrons of Nd held in the core, as many as Nd³⁺ has", "program": "VASP 6.6.1, with our DFT code for the band edges and the permittivity, our DFT code for the search for higher spins, and pydefect 0.10.1 for the correction", "known_error": "This sort of defect wasn't checked systematically, but donors' levels deeper than 0.1 eV were 0.4 eV from measured ones on average, and anion vacancies' 0.6 eV; any level at which the 4f shell of Nd gains or loses an electron is missing, and so is any charge that needs one; formation energies were 0.5 eV off for Schottky and Frenkel pairs, nearly all in halides, and a like calculation of neutral oxygen vacancies was 0.8 eV off."}, "notes": ["Charges from +1 to −1 were calculated, in a supercell of 54 atoms whose images lie 9.5 Å apart. There, at one mean-value k-point, away from Γ, VASP relaxed ten defect structures with PBEsol, and then, with r²SCAN, the best at each charge that the defect held. A relaxation stops, often at its first step in the second functional, once it is predicted to gain under 4 meV more in the first or 8 meV in the second, and that gain is counted. One that runs out of steps may have up to 50 meV left. The size correction (after Kumagai and Oba) uses a static permittivity of 7.4 to 17.5 by axis.", "Only the nearest neighbours are listed, so longer bonds may be left out. In such a compound of V, HSE06's gap may be too wide as well as too narrow, and the levels' depths err with it. The edges' error also passes into the formation energies of charged states, and of those with a shallow or localised carrier.", "The remaining notes are on the crystal's structure and ground state.", "A crystal with this formula and space group has been made, but this one began from another, predicted structure, and needn't have the same arrangement of atoms.", "In our tests on thirteen oxides of pentavalent V, the gap in r²SCAN was from 13% narrower than the measured one to 30% wider, and more often wider."], "caution": "Some of these results are doubtful; see the notes after them.", "structure": {"cell": {"a": 10.111, "b": 3.636, "c": 7.131, "beta": 103.51}, "sites": [["Ca", "2a", 0, 0, 0], ["V", "4i", 0.2362, 0, 0.6712], ["O", "4i", 0.0901, 0, 0.7282], ["O", "4i", 0.246, 0, 0.3964], ["O", "4i", 0.36, 0, 0.874]], "relaxed_in": "r²SCAN", "starting_structure": "a calculated one from the Alexandria database"}, "values": {"host_band_gap_eV": 4.51, "stable_charges": [1, 0], "further_charges_may_be_stable": true, "transition_levels": [{"charges": "+1/0", "above_valence_band_eV": 3.44, "below_conduction_band_eV": 1.07}], "formation_energy_with_fermi_level_at_valence_band_top_eV": {"+1": -2.35, "0": 1.08}, "formation_energy_with_fermi_level_in_mid_gap_eV": -0.1, "growth_for_these_energies": {"favours_the_defect": "most", "chemical_potentials_from_elements_at_0_K_eV": {"Nd": -8.21, "Ca": -6.13}, "in_equilibrium_with": ["solid Ca₂V₂O₇ from the Materials Project", "solid V₆O₁₃ from the Materials Project", "solid NdVO₄ from the Materials Project"]}, "unpaired_electrons_outside_4f_shells": {"+1": 0, "0": 1}, "capture_of_a_carrier": {"charge_before": 0, "captures": "hole", "zero_phonon_line_eV": 3.44, "relaxation_energy_eV": 0.36, "mean_phonon_energy_meV": 98, "huang_rhys_factor": null, "classical_barrier_to_nonradiative_capture_eV": null, "emission_peak_if_radiative_eV": 3.08, "emission_width_at_300_K_eV": 0.45}}, "ground_state": {"method": "r²SCAN", "program": "our DFT code", "energy_above_hull_meV_per_atom": 0, "magnetic_order": "none"}, "notes_on_the_results": {"notes": ["Aligned by the mean electrostatic potential, HSE06's valence-band top lies 0.72 eV below r²SCAN's, and its conduction-band bottom 0.63 eV above r²SCAN's, whose gap is 3.16 eV with the supercell's settings. Unless it is said below, a deep level stays put while those edges move, so its depth changes by that edge's shift.", "At a charge of +1, it has 6 O at 2.37 Å, where Ca had 6 O at 2.34 Å. At a charge of 0, with one unpaired electron and 75% of the atoms' spin on four V, it has 6 O at 2.37 Å, where Ca had 6 O at 2.34 Å.", "Where a closed shell's last filled and first empty orbitals lay close in energy and were at least partly localised, our DFT code relaxed it in r²SCAN both without spin and as a triplet. For the charge of −1, where they lay 0.02 eV apart, the triplet was then relaxed in VASP too, and there it lies 0.88 eV lower than the closed shell once the spread carriers have moved with the band edges (0.25 eV lower before), and so takes its place. No state with opposed spins and no net moment was sought.", "At a charge of 0 the defect can capture a hole from the valence-band top, which frees 3.44 eV. The atoms then move, by 0.5 amu^½ Å in mass-weighted distance, and give 0.36 eV to phonons, so the emission peaks at 3.08 eV. Of that relaxation, 0.28 eV is the correction for the cell's size, mostly for the ions' polarisation beyond it. The motion and its forces are only those within the cell. By the forces that set off that motion, the phonons' mean energy is 98 meV. That makes the band 0.44 eV wide at half its height in the cold, and 0.45 eV at 300 K. The classical barrier to capture and the Huang–Rhys factor are too sensitive to the small forces that were left on the initial structure to be given. Any error in HSE06's gap passes into these energies. Stiff modes rule the phonons' mean energy, so a Huang–Rhys factor made from it would be a lower bound. This isn't the light of a transition within Nd's own d or f shells, which wasn't calculated. The hole is taken from its band's edge, though by this method it first traps itself in this crystal, by 0.50 eV, which would lower the zero-phonon line by as much. In our tests in GaN, this method's emission peaks were 0.15 to 0.9 eV too low.", "The 4f electrons of Nd are held in the core, so any band edge, level or trapping that they would bring is left out. At a charge of −1 the extra electrons spread widely from each of the search's usual starting structures that settled in PBEsol, whose conduction band lies too low. A DX centre isn't ruled out.", "These further numbers aren't settled. A state at a charge of −1 isn't counted, since a carrier is too loosely held for this method to be trusted on its energy. If it is counted, then by r²SCAN's own states, at +1, 0 and −1, (0/−1) lies 0.11 eV below the conduction-band bottom. A carrier in a wide orbital is counted from its band edge there, and moves with it from r²SCAN to HSE06. The energy of so spread an electron depends on the cell. At its one k-point, the perfect crystal's lowest empty level lies 0.00 eV above the conduction-band bottom.", "O₂ is taken as no richer than at 1000 K and 1 bar, and all else is at 0 K. With the Fermi level less than 2.35 eV above the valence-band top its energy is below zero, so it would form until it had pushed the Fermi level back."]}, "run_times": {"this_property": ["Our DFT code, r²SCAN single point (9 atoms, 100 k-points): 7 s on 4 vCPUs (AMD EPYC).", "Our DFT code, HSE06 single point with band energies (9 atoms, 50 k-points, bands at 4 k-points): 43 s on 16 vCPUs (AMD EPYC).", "Our DFT code, r²SCAN single point with band energies (9 atoms, 162 k-points, bands at 4 k-points): 7 s on 4 vCPUs (AMD EPYC).", "Our DFT code, r²SCAN DFPT Γ-point phonons, permittivity and Born charges with their ground state (9 atoms, 100 k-points, further k-points of its own for the field's response): 17 s on 16 vCPUs (AMD EPYC).", "pydefect, finite-size charge corrections, 14 runs: 1 to 6 s each on 4 vCPUs, summing to 32 s.", "Our DFT code, r²SCAN relaxation of a supercell's atoms, to compare its spins, 2 runs (54 atoms, 1 k-point, 3 steps): 36 s and 2.2 min (spin-polarised) on 4 vCPUs (Intel Xeon).", "Its runs, timed or not, include those on the perfect crystal, and any on an element, but not those behind its hull of competing phases."]}}